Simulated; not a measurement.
{"formula": "NpO2(SO4)", "space_group": "P2_1/c", "property": "orbital make-up of the electronic states", "method": {"name": "r²SCAN+U (U = 1 eV on Np), with Löwdin's projections of the states", "program": "dft", "known_error": "We haven't tested it with a U on an f shell, and without a U another choice of orbitals often changes a share by 10 to 60% of itself, and typically moves a centre by 0.1 eV, or by 0.3 for an early metal's d and 0.7 for a metal's p."}, "notes": ["The DFT code projects the states on free atoms' orbitals, made orthogonal by Löwdin's method, and our own script averages over energy, so counts and shares are approximate.", "A shell's centre is the mean energy of the middle 80% of its filled states, over all its element's atoms, and its marks are the means around their 10% and 90% points. Its count includes its share of the bonds, so a formally empty shell has one too.", "What a shell has below the lowest energy that is counted, as in the 2s bands of N, O and F, is left out, so its count can be short.", "Energies are from the valence-band top, and states are counted down to −12 eV. A shell may have gaps between its marks, so its centre is a mean and needn't be a level. Weight in a distant band can pull a mark far out, and the centre too.", "The U lowers the filled states of the shell that it acts on and raises the empty ones, so these figures depend on its size.", "In reality the 5f states of Np are much changed by spin–orbit coupling and by correlation, which are left out, so their figures are only a rough guide.", "The shares of the highest filled and the lowest empty state are means over any states that are degenerate with them. Those within 0.3 eV can differ, since a flatter band nearby can outweigh that state.", "The rest of the states lies in shells that aren't named, such as most elements' outer s, or in no orbital, as between the atoms. Most metals' empty p shells aren't projected on, so their neighbours' counts and shares take in part of that weight.", "The d shell of Np is wide enough to take in part of the neighbours' states, so its weight in the filled states can be too high.", "The remaining notes are on the crystal's structure and ground state.", "The ground state's moments on neptunium are the spins alone, without the orbital moments that spin–orbit coupling brings. The real moments on neptunium, and their order, may be quite different, or they may vanish.", "With spin–orbit coupling a gap in r²SCAN+U is usually too narrow, so it needn't be nearer the real one than the gap without.", "r²SCAN+U can choose the wrong magnetic order, or give one to a crystal that really has none."], "caution": "The crystal's structure or ground state is in some doubt; see the notes after the results.", "structure": {"cell": {"a": 6.756, "b": 5.84, "c": 12.817, "beta": 102.58}, "sites": [["Np", "4e", 0.1859, 0.2326, 0.337], ["S", "4e", 0.2788, 0.5408, 0.1044], ["O", "4e", 0.107, 0.5323, 0.7739], ["O", "4e", 0.1097, 0.7056, 0.0953], ["O", "4e", 0.2575, 0.4932, 0.398], ["O", "4e", 0.2463, 0.1571, 0.6702], ["O", "4e", 0.2885, 0.0405, 0.4969], ["O", "4e", 0.4698, 0.656, 0.1531]], "relaxed_in": "r²SCAN+U (U = 1 eV on Np)", "starting_structure": "a guess, made by putting other elements into another crystal's structure, and relaxing or resizing it with learned potentials"}, "values": {"filled_shells": {"Np 6d": {"electrons_per_atom": 1.6, "centre_eV": -3.91, "lower_mark_eV": -7.6, "upper_mark_eV": -2.1}, "Np 5f": {"electrons_per_atom": 3.7, "centre_eV": -1.6, "lower_mark_eV": -3.6, "upper_mark_eV": -0.1}, "S 3p": {"electrons_per_atom": 1.2, "centre_eV": -6.19, "lower_mark_eV": -6.8, "upper_mark_eV": -3.5}, "O 2p": {"electrons_per_atom": 4.6, "centre_eV": -2.8, "lower_mark_eV": -6.6, "upper_mark_eV": -0.5}}, "shares_within_0.3_eV_of_the_valence_band_top_percent": {"O 2p": 66, "Np 5f": 32, "the rest": 2}, "shares_within_0.3_eV_of_the_conduction_band_bottom_percent": {"Np 5f": 89, "O 2p": 8, "Np 6d": 1, "the rest": 2}, "shares_of_the_highest_filled_state_percent": {"Np 5f": 52, "O 2p": 47, "the rest": 1}, "shares_of_the_lowest_empty_state_percent": {"Np 5f": 92, "O 2p": 4, "S 3p": 1, "Np 6d": 1, "the rest": 2}, "other_spins_edge_below_the_valence_band_top_eV": 0.1, "other_spins_edge_above_the_conduction_band_bottom_eV": 0.53, "top_and_bottom_have_opposite_spins": false}, "ground_state": {"method": "r²SCAN+U", "program": "dft", "energy_above_hull_meV_per_atom": 0, "magnetic_order": "ferromagnetic", "kind_of_order_is_decided_in_this_method": false}, "notes_on_the_results": {"notes": ["The remaining notes are on the crystal's structure and ground state.", "The magnetic order is undecided, since the lowest states are too close to rank with confidence.", "The gap depends on the order: in r²SCAN+U and on the same k-points, another state, with opposed spins and no net moment, has a gap that is 0.07 eV wider.", "The electrons with a U may settle in several states, and this is the lowest that a search found in this cell."]}, "run_times": {"this_property": ["r²SCAN+U single point with density of states (32 atoms, 60 k-points, 450-point k-mesh for the density of states, spin-polarised): 5.4 min on 16 vCPUs (Intel Xeon)."]}}